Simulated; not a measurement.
{"formula": "MgZn2S3", "space_group": "Cmc2_1", "property": "Seebeck coefficient against doping and temperature", "of": {"carriers": "holes"}, "method": {"name": "Boltzmann equation at a constant relaxation time, on HSE06's bands with spin–orbit coupling, as our own script fitted them to its levels and r²SCAN's", "program": "The DFT code and BoltzTraP2 26.3.1", "known_error": "In our only tests with gaps over 1 eV in r²SCAN, on three oxides and TiCoSb, whose gaps reach 2.2 eV, it fell short of all 14 measured coefficients, typically by a third."}, "notes": ["BoltzTraP2 interpolated the bands from 106 k-points that symmetry leaves distinct, and misses further points near the edges by about 1 meV.", "Each mass is that of one parabolic band with as many holes and the same conductivity or Seebeck coefficient.", "The values without an axis are for grains of all orientations side by side.", "While one sign of carrier conducts, the coefficient depends on how the relaxation time changes with energy, and not on its length. The second set of values has scattering in proportion to the density of states, which in doped crystals missed measurements by more, nearly always falling short, and sometimes had the wrong sign.", "Doping only moves the Fermi level in the static crystal's bands, which is crude at 10²¹ per cm³. Phonon drag and polarons are left out, and whether the crystal can be so doped or so heated isn't calculated.", "The remaining notes are on the crystal's structure and ground state.", "The gap in r²SCAN is typically 20 to 30% too narrow, by our tests."], "caution": "Some of these results are doubtful; see the notes after them.", "values": {"net_doping_per_cm3": [1e+18, 1e+19, 1e+20, 1e+21], "seebeck_coefficient_microvolt_per_K": {"300 K": [583, 386, 204, 77], "600 K": [696, 498, 304, 134], "900 K": [753, 554, 358, 172]}, "seebeck_coefficient_with_scattering_by_density_of_states_microvolt_per_K": {"300 K": [503, 309, 138, 50], "600 K": [621, 424, 235, 93], "900 K": [686, 489, 295, 125]}, "seebeck_coefficient_by_axis_microvolt_per_K": {"a": {"300 K": [586, 389, 206, 77], "600 K": [697, 499, 305, 134], "900 K": [752, 554, 357, 171]}, "b": {"300 K": [575, 379, 199, 76], "600 K": [692, 494, 301, 133], "900 K": [749, 551, 355, 170]}, "c": {"300 K": [588, 391, 207, 77], "600 K": [699, 501, 307, 136], "900 K": [756, 558, 362, 176]}}, "conductivity_over_relaxation_time_1e18_per_ohm_m_s": {"300 K": [0.02, 0.2, 2.0, 20], "600 K": [0.02, 0.2, 2.0, 20], "900 K": [0.019, 0.19, 1.9, 19]}, "conductivity_over_relaxation_time_by_axis_1e18_per_ohm_m_s": {"a": {"300 K": [0.019, 0.19, 1.9, 19], "600 K": [0.019, 0.19, 1.9, 19], "900 K": [0.019, 0.19, 1.9, 18]}, "b": {"300 K": [0.021, 0.21, 2.0, 19], "600 K": [0.02, 0.2, 1.9, 19], "900 K": [0.019, 0.19, 1.9, 19]}, "c": {"300 K": [0.02, 0.2, 2.0, 21], "600 K": [0.021, 0.21, 2.1, 21], "900 K": [0.021, 0.21, 2.1, 21]}}, "fermi_level_below_the_valence_band_top_eV": {"300 K": [-0.1, -0.04, 0.03, 0.17], "600 K": [-0.27, -0.15, -0.03, 0.15], "900 K": [-0.46, -0.29, -0.1, 0.12]}, "conductivity_mass_in_electron_masses": {"300 K": [1.4, 1.4, 1.4, 1.4], "600 K": [1.4, 1.4, 1.4, 1.4], "900 K": [1.5, 1.5, 1.5, 1.5]}, "seebeck_mass_in_electron_masses": {"300 K": [2.0, 2.0, 2.1, 2.7], "600 K": [2.4, 2.4, 2.4, 2.6], "900 K": [2.5, 2.5, 2.5, 2.5]}, "highest_power_factor_over_relaxation_time_1e10_W_per_m_K2_s": {"300 K": 12, "600 K": 36, "900 K": 57}, "doping_at_that_power_factor_per_cm3": {"300 K": 7e+20, "600 K": 1e+21, "900 K": 1e+21}, "seebeck_coefficient_at_that_power_factor_microvolt_per_K": {"300 K": 93, "600 K": 134, "900 K": 172}, "with_a_coefficient_of_at_least_100_microvolt_per_K": {"highest_power_factor_over_relaxation_time_1e10_W_per_m_K2_s": {"300 K": 12}, "doping_at_that_power_factor_per_cm3": {"300 K": 6e+20}, "seebeck_coefficient_at_that_power_factor_microvolt_per_K": {"300 K": 100}}, "gap_of_these_bands_eV": 3.81}, "structure": {"cell": {"a": 11.644, "b": 6.723, "c": 6.317}, "sites": [["Mg", "4a", 0, 0.1704, 0], ["Zn", "8b", 0.1686, 0.3349, 0.4986], ["S", "4a", 0, 0.1779, 0.6125], ["S", "8b", 0.1726, 0.3394, 0.1278]], "relaxed_in": "r²SCAN", "starting_structure": "a calculated one from the Alexandria database"}, "ground_state": {"method": "r²SCAN", "program": "dft", "energy_above_hull_meV_per_atom": 17, "magnetic_order": "none"}, "notes_on_the_results": {"notes": ["The bands are r²SCAN's, corrected by a fit to HSE06's own levels at 38 k-points. Near the edges the fit misses a point that is left out of it by about 2 meV, on average.", "The bands have a gap of 3.81 eV, against a gap of 3.23 eV in r²SCAN with spin–orbit coupling.", "Within 0.3 eV of their top, the valence bands have maxima at Γ (one valley, shared by 2 bands) and at Γ (one valley, 0.08 eV lower).", "The highest power factor is sought among the dopings of 10¹⁷ to 10²¹ per cm³ that give the coefficient the carriers' own sign, and leave the Fermi level within 0.5 eV of the gap. At 600 and 900 K it is still rising at one of those limits. At 300 K its coefficient is under 100 μV/K in size, so the carriers' own conduction of heat would leave a poor thermoelectric."]}, "run_times": {"this_property": ["r²SCAN+SOC single point with band energies, 4 runs (12 atoms, 36 k-points): from 11 s (bands at 31 k-points) to 24 s (bands at 36 k-points) on 16 vCPUs (AMD EPYC), summing to 62 s.", "Gaussian-process model of a hybrid's correction to the bands, 3 runs: 1 to 2 s each on 4 vCPUs (Intel Xeon), summing to 5 s.", "HSE06+SOC single point with band energies, 2 runs (12 atoms, 3×3×3 k-mesh, light settings): 89 s (bands at 12 k-points) and 2.0 min (bands at 18 k-points) on 16 vCPUs (AMD EPYC).", "BoltzTraP2, band interpolation and Boltzmann transport (12 atoms, 16 bands, 106 irreducible k-points): 9 s on 4 vCPUs (Intel Xeon).", "BoltzTraP2, band interpolation and search for valleys (12 atoms, 16 bands, 106 irreducible k-points): 3 s on 4 vCPUs (Intel Xeon).", "Together these used 74 vCPU-minutes."]}}